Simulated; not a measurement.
{"formula": "GeTe", "space_group": "Fm-3m", "property": "spin–orbit splittings at the band edges", "method": {"name": "r²SCAN with spin–orbit coupling", "program": "dft", "known_error": "In our tests on 11 semiconductors with no atom heavier than tellurium, r²SCAN's split-off energies were typically 5% under the measured ones (in Carrier and Wei, arXiv:cond-mat/0403409), while its gaps are usually too narrow, and its spin splittings have had only one test against measurement (Sakano et al., arXiv:1205.3005)."}, "notes": ["The bands, and so the gap, were made self-consistent with spin–orbit coupling, with no atom moved.", "The remaining notes are on the crystal's structure and ground state.", "A real form can lie above another if it is made at high pressure or temperature. DFT can also misrank two forms, as r²SCAN puts rutile above anatase, and hcp Co above bcc.", "With spin–orbit coupling a gap in r²SCAN+rVV10 is usually too narrow, so it needn't be nearer the real one than the gap without."], "caution": "The crystal's structure or ground state is in some doubt; see the notes after the results.", "values": {"r²SCAN_gap_without_the_coupling_eV": 0.12, "r²SCAN_gap_with_the_coupling_eV": 0.0}, "measured": ["Measured on GeTe (R3m): optical gap 0.8 eV (crystalline, approximate absorption edge, probably Burstein-shifted above the true gap)."], "structure": {"cell": {"a": 5.945}, "sites": [["Ge", "4a", 0, 0, 0], ["Te", "4b", 0.5, 0.5, 0.5]], "relaxed_in": "r²SCAN+rVV10", "starting_structure": "a calculated one from the Materials Project"}, "ground_state": {"method": "r²SCAN+rVV10", "program": "dft", "energy_above_hull_meV_per_atom": 49, "magnetic_order": "none"}, "notes_on_the_results": {"notes": ["With the coupling any gap is under 0.05 eV in this functional, so there are no band edges to tell of.", "HSE06 with the coupling keeps a gap, of 0.28 eV.", "The remaining notes are on the crystal's structure and ground state.", "The crystal lies 49 meV per atom above another structure of this formula, one from Alexandria in space group R-3m, whose strongest bonds, judged by their lengths, form layers.", "In r²SCAN+rVV10, a gap as narrow as this crystal's is often half the real one, or less."]}, "run_times": {"this_property": ["r²SCAN single point, 2 runs (2 atoms): 1 s (6×6×6 k-mesh) and 2 s (9×9×9 k-mesh) on 4 vCPUs (Intel Xeon).", "r²SCAN single point with band energies, 6 runs (2 atoms, 432 k-points): from 1 s to 5 s (both of those: bands at 7 k-points) on 4 vCPUs (Intel Xeon), summing to 15 s.", "r²SCAN+SOC single point with band energies (2 atoms, 7×7×7 k-mesh, with a search for the band edges): 22 s on 4 vCPUs (Intel Xeon).", "Together these used 2.7 vCPU-minutes."]}}